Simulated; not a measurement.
{"formula": "Y4PtPTe2", "space_group": "P2/m", "property": "Bader charges", "method": {"name": "r²SCAN+rVV10, with Bader's analysis of the density", "program": "our DFT code", "known_error": "In our tests on over 100 crystals, our DFT code's and VASP's mean charges of an element differed by 0.01 e in the median, and by about 0.3 e at most, in perchlorates, where our DFT code's match a calculation with all the electrons."}, "notes": ["A Bader charge is not an oxidation state: in a salt it's usually smaller, and in an alloy it also counts how the atoms share the space.", "Our own script averages the atoms' charges, and gives any maximum of the density on a bond between two like atoms of a non-metal or metalloid to those atoms.", "Electrons between the atoms, as in an electride, count as an atom's unless the density has a maximum there.", "The values leave out spin–orbit coupling."], "values": {"mean_charges_e": {"Y": 1.76, "Pt": -2.26, "P": -2.01, "Te": -1.4}, "mean_basin_volumes_Å3": {"Y": 15.9, "Pt": 35.4, "P": 31.9, "Te": 40.0}}, "structure": {"cell": {"a": 7.298, "b": 4.123, "c": 7.416, "beta": 109.01}, "sites": [["Y", "2m", 0.2651, 0, 0.7848], ["Y", "2n", 0.2343, 0.5, 0.2093], ["Pt", "1a", 0, 0, 0], ["P", "1e", 0.5, 0.5, 0], ["Te", "1f", 0, 0.5, 0.5], ["Te", "1g", 0.5, 0, 0.5]], "relaxed_in": "r²SCAN+rVV10", "starting_structure": "a calculated one from the Alexandria database"}, "ground_state": {"method": "r²SCAN+rVV10", "program": "our DFT code", "energy_above_hull_meV_per_atom": 74, "magnetic_order": "none"}, "run_times": {"this_property": ["Our DFT code, r²SCAN+rVV10 single point with Bader charges (8 atoms, 420 k-points): 17 s on 16 vCPUs (AMD EPYC)."]}}